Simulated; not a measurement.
{"formula": "SrMgZnF6", "space_group": "P-31c", "property": "point defect", "of": {"defect": "Li on Sr's site"}, "method": {"name": "r²SCAN supercell at one k-point, searched from several starting structures in PBEsol, corrected for its size, and set against HSE06's band edges", "program": "VASP 6.6.1, with our DFT code for the band edges and the permittivity, and pydefect 0.10.1 for the correction", "known_error": "Twenty-four acceptors' levels were 0.26 eV from measured ones on average, and mostly too deep; formation energies were 0.5 eV off for Schottky and Frenkel pairs, nearly all in halides, and a like calculation of neutral oxygen vacancies was 0.8 eV off."}, "notes": ["Charges from +1 to −1 were calculated, in a supercell of 72 atoms whose images lie 10.4 Å apart. There, at one mean-value k-point, away from Γ, VASP relaxed nine defect structures with PBEsol, and then, with r²SCAN, the best at each charge that the defect held. A relaxation stops, often at its first step in the second functional, once it is predicted to gain under 4 meV more in the first or 8 meV in the second, and that gain is counted. One that runs out of steps may have up to 50 meV left. The size correction (after Kumagai and Oba) uses a static permittivity of 6.3 to 7.4 by axis.", "Only the nearest neighbours are listed, so longer bonds may be left out.", "The remaining notes are on the crystal's structure and ground state.", "The gap of a halide in r²SCAN is typically 25 to 35% too narrow, by our tests."], "caution": "Some of these results are doubtful; see the notes after them.", "structure": {"cell": {"a": 5.268, "c": 10.397}, "sites": [["Sr", "2b", 0, 0, 0], ["Mg", "2c", "1/3", "2/3", 0.25], ["Zn", "2d", "2/3", "1/3", 0.25], ["F", "12i", 0.0065, 0.3696, 0.1439]], "relaxed_in": "r²SCAN", "starting_structure": "a calculated one from the Alexandria database"}, "values": {"stable_charges": null, "transition_levels": null, "formation_energy_with_fermi_level_at_valence_band_top_eV": null, "formation_energy_with_fermi_level_in_mid_gap_eV": null}, "ground_state": {"method": "r²SCAN", "program": "our DFT code", "energy_above_hull_meV_per_atom": 17, "magnetic_order": "none"}, "notes_on_the_results": {"notes": ["The band edges are HSE06's, by our DFT code, 7.9 eV apart. Aligned by the mean electrostatic potential, HSE06's valence-band top lies 1.34 eV below r²SCAN's, and its conduction-band bottom 0.42 eV above r²SCAN's, whose gap is 6.10 eV with the supercell's settings. Unless it is said below, a deep level stays put while those edges move, so its depth changes by that edge's shift.", "The defect's levels aren't settled, since at a charge of +1 a run didn't finish or didn't settle.", "The study goes on without counting those runs of the defect, so none of the numbers below is settled. That leaves no calculated state at a charge of +1, though one there may be stable. It may lie far lower, so any formation energy below may be far too high, and any charge beyond those that were calculated is a guess. As the Fermi level rises through the gap, the defect's charge goes from 0 to −1. (0/−1) lies 2.46 eV above the valence-band top and 5.40 eV below the conduction-band bottom: its hole traps itself on a single Zn (one with 6 F neighbours). That comes from the closed shell's own orbital, counted from the band edge, which avoids the self-interaction that spreads such a carrier. This level moves with that edge, so HSE06's shift is no part of its depth.", "At a charge of −1, it has 3 F at 2.01 to 2.03 Å, where Sr had 6 F at 2.44 Å (of which 3 F are now 2.95 Å away), and lies 0.7 Å off the site. At a charge of 0 the defect has the trapped hole. 59% of its orbital is on one Zn, with 27% in all on two F nearby. The Zn's 6 bonds to F, of 1.96 to 2.07 Å, shorten by between 0.07 and 0.20 Å.", "Formation energy, not settled: −0.20 eV with the Fermi level in mid-gap (1.27 eV at the valence-band top and −4.13 eV at the conduction-band bottom), under the conditions of growth that favour the defect most, with chemical potentials, counted from the elements at 0 K, of −5.25 eV for Li and −10.54 eV for Sr, in equilibrium with F₂ gas at 1000 K and 1 bar, solid SrF₂ from the Materials Project and solid LiF from the Materials Project. Where the energy is below zero, the defect would form until it had moved the Fermi level. These energies put the crystal 17 meV per atom above its competing phases of other formulas, which is within the functional's error, so it is taken as level with them, which narrows the chemical potentials' range or fixes them.", "At a charge of 0 the defect can capture an electron from the conduction-band bottom, which frees 5.40 eV. Its luminescence isn't settled, since its levels aren't, so these numbers are only for information. The atoms then move, by 2.5 amu^½ Å in mass-weighted distance, and give 1.65 eV to phonons, so the emission peaks at 3.75 eV. Of that relaxation, 0.56 eV is the correction for the cell's size, mostly for the ions' polarisation beyond it. The motion and its forces are only those within the cell. By the forces that set off that motion, the phonons' mean energy is 63 meV, and so the Huang–Rhys factor is 26. That makes the band 0.76 eV wide at half its height in the cold, and 0.83 eV at 300 K. The two states' parabolas cross 2.1 eV up, which is the classical barrier to capture without light. Any error in HSE06's gap passes into these energies.", "At a charge of +1 at least one starting structure didn't settle, or rearranged the whole cell, and is left out."]}, "run_times": {"this_property": ["Our DFT code, r²SCAN single point (18 atoms, 48 k-points): 7 s on 4 vCPUs (Intel Xeon).", "Our DFT code, HSE06 single point with band energies (18 atoms, 32 k-points, bands at 1 k-point): 26 s on 16 vCPUs (AMD EPYC).", "Our DFT code, r²SCAN single point with band energies (18 atoms, 75 k-points, bands at 4 k-points): 9 s on 4 vCPUs (Intel Xeon).", "Our DFT code, r²SCAN DFPT Γ-point phonons, permittivity and Born charges with their ground state (18 atoms, 48 k-points, further k-points of its own for the field's response): 34 s on 16 vCPUs (AMD EPYC).", "pydefect, finite-size charge corrections, 15 runs: 2 to 4 s each on 4 vCPUs (AMD EPYC), summing to 47 s.", "Its runs, timed or not, include those on the perfect crystal, and any on an element, but not those behind its hull of competing phases."]}}